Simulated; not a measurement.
{"formula": "Mg3Ru2CuSn3", "space_group": "P-62m", "property": "Mössbauer parameters", "of": {"nucleus": "119Sn"}, "method": {"name": "r²SCAN", "program": "dft", "known_error": "In our tests its isomer shifts missed 27 measured ones by 0.12 mm/s on average, and its splittings were typically a quarter off, and too large for tin(II)."}, "notes": ["The parameters are for atoms at rest. Velocities are for the γ ray of 23.87 keV. The splitting has the sign of eQVzz, for the excited level's tabulated quadrupole moment Q of −132 mb (Stone, IAEA, INDC(NDS)-0833, 2021).", "The isomer shift is against CaSnO₃ or SnO₂, from the density at the nucleus by a straight line that is fitted to the measured shifts of 27 sites. How well it ranks similar crystals hasn't been tested.", "Spin–orbit coupling is left out, which can move the gradients at and beside Sn. In our tests it moved some heavy elements' by next to nothing, and Bi's in Bi₂Se₃ by over half."], "values": {"sites": {"Sn": {"isomer_shift_mm_per_s": 1.61, "quadrupole_splitting_mm_per_s": -0.77, "Vzz_1e21_V_per_m2": 8.87, "asymmetry": 0.5, "Vzz_axis": "along c"}}}, "structure": {"cell": {"a": 7.394, "c": 3.31}, "sites": [["Mg", "3f", 0.2708, 0, 0], ["Ru", "2c", "1/3", "2/3", 0], ["Cu", "1b", 0, 0, 0.5], ["Sn", "3g", 0.6191, 0, 0.5]], "relaxed_in": "r²SCAN", "starting_structure": "a calculated one from the Alexandria database"}, "ground_state": {"method": "r²SCAN", "program": "dft", "energy_above_hull_meV_per_atom": 93, "magnetic_order": "none"}, "notes_on_the_results": {"notes": ["By Löwdin's projections, Sn's valence shell holds 1.49 s and 3.22 p electrons, of which the p orbital along the axis of Vzz holds 0.94 electrons, and the two across it 1.14 each on average. These counts move charge from anions to cations, so they compare only between sites with like neighbours, and to about 0.03 electron. In our tests such counts followed large changes of a gradient, but not always those of about 10%. In a few test crystals an s electron was worth about +3.6 mm/s of shift, and a p electron −0.4."]}, "run_times": {"this_property": ["r²SCAN single point with electric field gradients (9 atoms, 3,025 k-points): 21 s on 16 vCPUs (AMD EPYC).", "r²SCAN single point with electric field gradients (9 atoms, 1,539 k-points): 41 s on 4 vCPUs (AMD EPYC).", "r²SCAN single point (9 atoms, 735 k-points): 36 s on 4 vCPUs (AMD EPYC).", "Together these used 11 vCPU-minutes."]}}